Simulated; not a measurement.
{"material": "AlN with Sc on 41.7% of the cation sites, with the dopants in quasi-random arrangement 2, stress-free", "series": ["AlN with 20 Sc on cation sites, in a cell of 48 formula units, stress-free: the dopants' arrangement changes", "AlN with n Sc on cation sites, in a cell of 48 formula units, with the dopants in quasi-random arrangement 2, stress-free: the number n changes"], "method": "Plane-wave PAW DFT in our DFT code, with static nuclei, in a neutral periodic cell of 48 formula units, Al28Sc20N48. Structures were searched with the learned potential PET-MAD, which also proposed the steps, and relaxed on r²SCAN+rVV10's forces at the k-point (¼, ¼, ¼). Values in r²SCAN, PBEsol and LDA are each relaxed again in that functional, on its own lattice, and HSE06's are single points on the r²SCAN+rVV10 structures. Energies, gaps and charges are taken on four k-points that include Γ, after a search for lower electronic states, which also tries spin in the main method, and in the others if the gap is narrow. A gap is between the last filled and the first empty level there, a defect's included. The smooth cutoff is centred at 570 eV, or 510 eV in HSE06. The cell's size and c/a are free, and it keeps its hexagonal shape. The cations are in one fixed quasi-random arrangement. Coordinations are Hoppe's effective ones, with their weighted bond lengths. The dopants' and vacancies' sites aren't searched again in the reversed state, so it can differ in energy. Uniform reversal is a climbing elastic band on which the columns of atoms along c are held in step. The atoms are otherwise free. A barrier is its top over the starting state. That top wasn't tested for a second unstable direction, so a lower way may lie beside it. The polarisation is half the charge that a reversal moves along c, by Berry phases. Those phases, and the images' and the reversed state's energies, are at (¼, ¼, ¼). The steepest slope is the field along c at which the band's own path would run downhill throughout. Nothing is relaxed in a field, so it only estimates the intrinsic coercive field. Real films switch by nuclei and moving walls, at lower fields. The free path holds no atoms, and its barrier depends on the cell's size. It was searched with PET-MAD, on which its way between the saddles rests. The other methods have only the saddle that is highest in the main one.", "known_errors": ["The checks against measurements give mean differences, for r²SCAN+rVV10 unless another method is named. Our marks were set beforehand. A value's is in brackets, and changes between compositions or stresses have to be within 50% of their size, with 80% going the right way.", "The polarisation, against the remanent one of AlScN, AlBN, AlYN, AlGdN, GaScN and ZnMgO films: 7% off on 15 values (mark 10%); the changes are 37% off; 6 of 6 go the right way. This met our marks.", "The steepest slope of a uniform reversal's energy against its polarisation, in stress-free cells, against alloy films' coercive fields: 4.0 times as large on 9 values (mark 50%). This missed our marks. In clamped AlScN it's 6 times. Films switch by nuclei and moving walls.", "That slope's relative changes, against those of coercive fields: the changes are 39% off; 12 of 14 go the right way. This met our marks.", "Barriers have no measured values. Other dopants weren't checked, nor the effects of vacancies.", "VASP's r²SCAN+rVV10 differs by 1% on 6 barriers (of 228 meV per formula unit on average).", "In undoped crystals, on 24 barriers (of 409 meV per formula unit on average), the differences from the RPA are 3% for r²SCAN+rVV10, 4% for r²SCAN, 8% for PBEsol, 4% for LDA and 2% for HSE06.", "The free path is searched twice, the second time harder, and the lower sound one is kept. ", "Our DFT code warns that the Berry phases' mesh is coarse, but 2×2×4 k-points changed 7 polarisations by 0.2% at most.", "Another quasi-random arrangement of the dopants changed 12 uniform barriers by 4% on average, and 19 meV per formula unit at most."], "starting_state": {"r²SCAN+rVV10": {"a_A": 3.314, "c_A": 4.95, "c_over_a": 1.494, "mean_u": 0.403, "least_and_most_buckling_of_a_column_A": [0.3, 0.59], "volume_per_cation_site_A3": 23.54, "by_element": {"Sc": {"coordination": 4.0, "bond_A": 2.079, "bader_charge_e": 1.88}, "Al": {"coordination": 4.0, "bond_A": 1.911, "bader_charge_e": 2.49}, "N": {"coordination": 3.8, "bond_A": 1.963, "bader_charge_e": -2.24}}}, "gap_eV": {"r²SCAN+rVV10": 3.62, "HSE06": 4.47}}, "uniform_reversal": {"by the layered hexagonal structure": {"motion": "Each buckled layer flattens, and buckles the other way.", "barrier_meV_per_formula_unit": {"r²SCAN+rVV10": 47.6, "r²SCAN": 56.4, "PBEsol": 23.5, "LDA": 16.8, "HSE06": 46.7}, "polarisation_uC_per_cm2": {"r²SCAN+rVV10": 100.4, "r²SCAN": 102.3, "PBEsol": 96.1, "LDA": 93.1}, "steepest_slope_as_a_field_there_and_back_MV_per_cm": {"r²SCAN+rVV10": [7.9, 8.6], "r²SCAN": [8.8, 9.5], "PBEsol": [4.6, 5.1], "LDA": [3.7, 4.2]}, "reversed_state's_energy_meV_per_formula_unit": {"r²SCAN+rVV10": -1.9, "r²SCAN": -1.9, "PBEsol": -1.2, "LDA": -1.0}, "r²SCAN+rVV10": {"anions'_mean_travel_against_the_cations_A": 0.965, "effective_charge_of_an_anion_over_that_travel_e": -3.06, "images": {"charge_switched_uC_per_cm2": [0.0, 7.5, 17.0, 29.1, 44.9, 63.6, 102.5, 137.8, 157.6, 173.0, 184.5, 193.6, 200.8], "energy_meV_per_formula_unit": [0.0, 3.7, 13.8, 27.5, 40.4, 45.3, 39.2, 46.9, 40.7, 26.4, 12.2, 1.9, -1.9], "largest_force_left_eV_per_A": 0.05}}, "top": {"r²SCAN+rVV10": {"a_A": 3.434, "c_A": 4.431, "c_over_a": 1.29, "mean_u": 0.5338, "least_and_most_buckling_of_a_column_A": [-0.19, -0.09], "volume_per_cation_site_A3": 22.63, "by_element": {"Sc": {"coordination": 4.6, "bond_A": 2.11, "bader_charge_e": 1.88}, "Al": {"coordination": 4.1, "bond_A": 1.951, "bader_charge_e": 2.5}, "N": {"coordination": 4.2, "bond_A": 2.006, "bader_charge_e": -2.24}}}, "gap_eV": {"r²SCAN+rVV10": 1.96, "HSE06": 2.77}}}}, "lowest_free_path_found": {"search": "PET-MAD relaxed 10 paths, towards 1 reversed state. The one that was kept, by its r²SCAN+rVV10 top, began as the route by the layered hexagonal structure, taken as a moving front. It has 3 high summits in PET-MAD, of which r²SCAN+rVV10 refined 1.", "barrier_meV_per_formula_unit": {"r²SCAN+rVV10": 39.7, "r²SCAN": 49.6, "HSE06": 38.7}, "r²SCAN+rVV10": {"barrier_eV_per_cell": 1.91, "barrier_over_the_lowest_uniform_one": 0.83, "columns_at_the_top": {"under a fifth of the way": 0, "on their way": 24, "over four fifths of the way": 0}}, "top": {"r²SCAN+rVV10": {"a_A": 3.463, "c_A": 4.318, "c_over_a": 1.247, "mean_u": 0.496, "least_and_most_buckling_of_a_column_A": [-0.04, 0.12], "volume_per_cation_site_A3": 22.42, "by_element": {"Sc": {"coordination": 4.8, "bond_A": 2.117, "bader_charge_e": 1.88}, "Al": {"coordination": 4.5, "bond_A": 1.98, "bader_charge_e": 2.51}, "N": {"coordination": 4.5, "bond_A": 2.029, "bader_charge_e": -2.25}}}, "gap_eV": {"r²SCAN+rVV10": 1.73, "HSE06": 2.55}}}, "changes": {"from": "AlN with Sc on 41.7% of the cation sites, stress-free", "the barrier to uniform reversal by the layered hexagonal structure, in meV per formula unit": {"methods_agree_on_the_sign": "yes", "note": "In the other case the band may not take the lowest way."}, "the barrier on the lowest free path found, in meV per formula unit": {"r²SCAN+rVV10": 2.0, "HSE06": 1.6, "methods_agree_on_the_sign": "too close to tell among these, but there is no value in r²SCAN, PBEsol and LDA", "note": "The other case's record lists a doubt on this."}, "the polarisation that reverses by the layered hexagonal structure, in μC/cm²": {"r²SCAN+rVV10": -2.1, "r²SCAN": -2.4, "PBEsol": -2.4, "LDA": -2.3, "methods_agree_on_the_sign": "yes"}}, "r²SCAN+rVV10_structure_at_the_top_by_the_layered_hexagonal_structure": {"cell_A": [[10.303, 0.0, 0.0], [0.0, 11.897, 0.0], [0.0, 0.0, 8.862]], "fractional_positions": {"Sc": "0.0051 0.9999 0.9778; 0.0087 0.1672 0.7173; 0.9992 0.5019 0.9684; 0.3282 0.0024 0.9700; 0.4940 0.2525 0.9697; 0.3220 0.1710 0.2281; 0.4938 0.4265 0.2313; 0.3265 0.9999 0.4710; 0.3241 0.5030 0.9676; 0.4966 0.7454 0.9750; 0.4984 0.7413 0.4648; 0.4955 0.9151 0.7256; 0.6708 0.1639 0.2188; 0.8411 0.4129 0.2310; 0.6678 0.9987 0.4744; 0.6657 0.1764 0.7175; 0.6718 0.4941 0.9688; 0.8357 0.9097 0.2217; 0.6728 0.6606 0.7194; 0.8447 0.9091 0.7169", "Al": "0.1619 0.2566 0.9636; 0.0058 0.1701 0.2185; 0.1615 0.4209 0.2229; 0.0066 0.9982 0.4598; 0.1620 0.2586 0.4685; 0.1660 0.4205 0.7079; 0.1617 0.7496 0.9634; 0.0047 0.6678 0.2181; 0.1697 0.9093 0.2183; 0.0036 0.5043 0.4651; 0.1588 0.7478 0.4685; 0.0069 0.6638 0.7128; 0.1661 0.9114 0.7139; 0.4972 0.2574 0.4643; 0.3271 0.1765 0.7080; 0.4936 0.4199 0.7058; 0.3191 0.6691 0.2231; 0.4987 0.9130 0.2118; 0.3217 0.5030 0.4653; 0.3247 0.6651 0.7081; 0.6729 0.9979 0.9595; 0.8404 0.2482 0.9610; 0.8393 0.2491 0.4711; 0.8382 0.4171 0.7055; 0.8405 0.7481 0.9666; 0.6749 0.6658 0.2142; 0.6720 0.4999 0.4658; 0.8426 0.7418 0.4647", "N": "0.0173 0.0055 0.2344; 0.1525 0.2631 0.2440; 0.0048 0.1632 0.4805; 0.1623 0.4198 0.4837; 0.0146 0.9944 0.7359; 0.1751 0.2632 0.7290; 0.0033 0.1773 0.9874; 0.1620 0.4093 0.9887; 0.0102 0.5094 0.2399; 0.1609 0.7516 0.2418; 0.0022 0.6639 0.4852; 0.1564 0.9075 0.4858; 0.0021 0.5011 0.7257; 0.1668 0.7479 0.7299; 0.0024 0.6773 0.9866; 0.1681 0.9032 0.9875; 0.3330 0.9879 0.2324; 0.4979 0.2533 0.2387; 0.3292 0.1817 0.4828; 0.4959 0.4240 0.4831; 0.3194 0.0102 0.7295; 0.4847 0.2597 0.7278; 0.3153 0.1750 0.9860; 0.4960 0.4218 0.9867; 0.3153 0.5085 0.2421; 0.4994 0.7465 0.2291; 0.3162 0.6626 0.4792; 0.4968 0.9123 0.4877; 0.3282 0.5031 0.7233; 0.4873 0.7375 0.7340; 0.3151 0.6730 0.9938; 0.5103 0.9223 0.9821; 0.6572 0.9899 0.2353; 0.8467 0.2400 0.2468; 0.6651 0.1801 0.4823; 0.8393 0.4170 0.4829; 0.6711 0.0004 0.7316; 0.8406 0.2609 0.7270; 0.6813 0.1615 0.9788; 0.8371 0.4026 0.9860; 0.6705 0.5084 0.2419; 0.8389 0.7366 0.2370; 0.6816 0.6611 0.4810; 0.8487 0.9079 0.4779; 0.6675 0.4843 0.7239; 0.8499 0.7383 0.7356; 0.6820 0.6690 0.9873; 0.8277 0.9096 0.9824"}}, "notes_on_the_results": {"doubts": ["In PBEsol and LDA no saddle was found near the free path's top, so it has no value there."]}, "run_times": ["one route's r²SCAN+rVV10 relaxations and elastic bands in our DFT code, with starts and steps from PET-MAD (96 atoms): 710 s on 8 vCPUs (AMD EPYC).", "a search for paths with PET-MAD, and its r²SCAN+rVV10 saddles in our DFT code, 2 runs (96 atoms): 2,990 to 8,540 s each on 8 vCPUs (AMD EPYC, Intel Xeon).", "r²SCAN+rVV10 single points in our DFT code, with a search for lower electronic states and Bader charges (96 atoms): 586 s on 8 vCPUs (AMD EPYC).", "the phases, bands and saddle relaxed again in r²SCAN, in our DFT code, with steps from PET-MAD (96 atoms): 1,395 s on 8 vCPUs (Intel Xeon).", "r²SCAN single points in our DFT code, with a search for lower electronic states (96 atoms): 254 s on 8 vCPUs (AMD EPYC).", "the phases, bands and saddle relaxed again in PBEsol, in our DFT code, with steps from PET-MAD (96 atoms): 439 s on 8 vCPUs (AMD EPYC).", "PBEsol single points in our DFT code, with a search for lower electronic states (96 atoms): 144 s on 8 vCPUs (Intel Xeon).", "the phases, bands and saddle relaxed again in LDA, in our DFT code, with steps from PET-MAD (96 atoms): 489 s on 8 vCPUs (AMD EPYC).", "LDA single points in our DFT code, with a search for lower electronic states (96 atoms): 54 s on 8 vCPUs (AMD EPYC).", "HSE06 single points in our DFT code, with a search for lower electronic states (96 atoms): 2,519 s on 16 vCPUs (Intel Xeon).", "r²SCAN+rVV10 single points in our DFT code, with a search for lower electronic states and Berry phases (96 atoms): 1,139 s on 8 vCPUs (Intel Xeon).", "r²SCAN single points in our DFT code, with a search for lower electronic states and Berry phases (96 atoms): 349 s on 8 vCPUs (AMD EPYC).", "PBEsol single points in our DFT code, with a search for lower electronic states and Berry phases (96 atoms): 295 s on 8 vCPUs (Intel Xeon).", "LDA single points in our DFT code, with a search for lower electronic states and Berry phases (96 atoms): 110 s on 8 vCPUs (Intel Xeon)."]}